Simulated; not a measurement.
{"formula": "Cu3NiCr8S16", "space_group": "R3m", "property": "Bader charges", "method": {"name": "r²SCAN, with Bader's analysis of the density", "program": "our DFT code", "known_error": "In our tests on over 100 crystals, our DFT code's and VASP's mean charges of an element differed by 0.01 e in the median, and by about 0.3 e at most, in perchlorates, where our DFT code's match a calculation with all the electrons."}, "notes": ["A Bader charge is not an oxidation state: in a salt it's usually smaller, and in an alloy it also counts how the atoms share the space.", "Our own script averages the atoms' charges, and gives any maximum of the density on a bond between two like atoms of a non-metal or metalloid to those atoms.", "Electrons between the atoms, as in an electride, count as an atom's unless the density has a maximum there.", "The remaining notes are on the crystal's structure and ground state.", "Without a U, r²SCAN can turn an insulating sulfide or selenide with moments into a metal, as r²SCAN did GaV₄S₈ in our tests, though most such metals had no gap in HSE06 either.", "r²SCAN can give a metal moments that are too large, or that the real one lacks, and can choose the wrong order."], "structure": {"cell": {"a": 6.949, "c": 34.074}, "sites": [["Cu", "3a", 0, 0, 0], ["Cu", "3a", 0, 0, 0.125], ["Cu", "3a", 0, 0, 0.4999], ["Ni", "3a", 0, 0, 0.625], ["Cr", "3a", 0, 0, 0.313], ["Cr", "3a", 0, 0, 0.8125], ["Cr", "9b", 0.1661, 0.8339, 0.3957], ["Cr", "9b", 0.1658, 0.8342, 0.8957], ["S", "3a", 0, 0, 0.1913], ["S", "3a", 0, 0, 0.4337], ["S", "3a", 0, 0, 0.6902], ["S", "3a", 0, 0, 0.9338], ["S", "9b", 0.1568, 0.8432, 0.7694], ["S", "9b", 0.1587, 0.8413, 0.2699], ["S", "9b", 0.1765, 0.8235, 0.5221], ["S", "9b", 0.1766, 0.8234, 0.0219]], "relaxed_in": "r²SCAN", "starting_structure": "a calculated one from the Materials Project"}, "values": {"mean_charges_e": {"Cu": 0.64, "Ni": 0.76, "Cr": 1.39, "S": -0.86}, "mean_basin_volumes_Å3": {"Cu": 13.3, "Ni": 12.8, "Cr": 9.4, "S": 21.7}}, "ground_state": {"method": "r²SCAN", "program": "our DFT code", "energy_above_hull_meV_per_atom": 2, "magnetic_order": "ferrimagnetic"}, "run_times": {"this_property": ["Our DFT code, r²SCAN single point with Bader charges (28 atoms, 196 k-points, spin-polarised): 2.5 min on 16 vCPUs (AMD EPYC)."]}}